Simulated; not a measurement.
{"formula": "Ti2AsTe6", "space_group": "C2/m", "property": "plasma frequency and Fermi velocity", "method": {"name": "r²SCAN+rVV10", "program": "The DFT code and BoltzTraP2 26.3.1", "known_error": "In our tests on 28 metals, its plasma frequencies missed the measured ones by 13% in the median and were mostly too high, most of all in the magnets Fe and FeSn, at 1.7 and 2.6 times the measured."}, "notes": ["BoltzTraP2 interpolated the bands from 5538 irreducible k-points. The sums over the Fermi surface are at 300 K, without spin–orbit coupling. The plasma frequency is Drude's, unscreened. All electrons are taken to have one mean free path λ, which isn't calculated. Correlations that make electrons heavier are left out."], "structure": {"cell": {"a": 17.802, "b": 3.765, "c": 7.989, "beta": 105.05}, "sites": [["Ti", "4i", 0.329, 0, 0.6505], ["As", "2a", 0, 0, 0], ["Te", "4i", 0.1657, 0, 0.094], ["Te", "4i", 0.1695, 0, 0.6029], ["Te", "4i", 0.4894, 0, 0.7283]], "relaxed_in": "r²SCAN+rVV10", "starting_structure": "a calculated one from the Alexandria database"}, "values": {"plasma_frequency_eV": 2.08, "rms_fermi_velocity_1e5_m_per_s": 3.58, "resistivity_times_mean_free_path_1e-16_ohm_m2": 45.1, "lowest_plasma_frequency_eV": 1.26, "highest_plasma_frequency_eV": 2.94, "resistivity_times_mean_free_path_along_best_axis_1e-16_ohm_m2": 25.2, "resistivity_times_mean_free_path_along_worst_axis_1e-16_ohm_m2": 93.9}, "ground_state": {"method": "r²SCAN+rVV10", "program": "dft", "energy_above_hull_meV_per_atom": 47, "magnetic_order": "none"}, "notes_on_the_results": {"notes": ["The plasma frequency is 2.94 eV along b, 1.64 at 17° from the normal to the ab plane and 1.26 at 17° from a, with a root mean square of 2.08. On their own k-mesh, these sums have 0.37 states per eV and atom at the Fermi level.", "The resistivity times λ is 25.2 × 10⁻¹⁶ Ω m² along b, 62.3 at 18° from the normal to the ab plane and 93.9 at 18° from a, with a harmonic mean of 45.1."]}, "run_times": {"this_property": ["r²SCAN+rVV10 single point with band energies, 12 runs (9 atoms, 192 k-points): from 12 s (bands at 86 k-points) to 58 s (bands at 1,846 k-points) on 16 vCPUs (AMD EPYC), summing to 6.0 min.", "BoltzTraP2, band interpolation and Boltzmann transport, 4 runs (9 atoms): from 3 s (6 bands, 86 irreducible k-points) to 14 s (7 bands, 1,897 irreducible k-points) on 4 vCPUs (AMD EPYC), summing to 23 s.", "BoltzTraP2, band interpolation and Boltzmann transport (9 atoms, 7 bands, 5,538 irreducible k-points): 79 s on 32 vCPUs (AMD EPYC).", "Together these used 2.3 vCPU-hours."]}}